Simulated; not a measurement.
{"formula": "IrPd2Al8", "space_group": "C2/m", "property": "relaxed structure and formation energy", "method": {"name": "r²SCAN", "program": "dft", "known_error": "On alloys and other crystals with few anions or none in our tests, it missed measured formation enthalpies by 0.05 eV per atom and volumes by 1.5% on average. Its competing phases and elements may have used any of our builds. Put on one zero, their energies agreed within 0.13 meV per atom in nine of ten, but about one magnetic run in fifty ended in another state."}, "notes": ["A learned potential took the relaxation's first steps, and DFT finished it. No distortion of lower symmetry was looked for, except any that an order of spins or orbitals brings, so the crystal may be unstable against one.", "The values with spin–orbit coupling rest on a further run, with no atom moved. All the others leave it out.", "The hull is built from a list of measured and predicted phases of these elements, in the same method. Most of those were relaxed by a learned potential and then loosely by DFT, which in a few left the potential's cell as it was.", "In our tests the cohesive energies of 22 transition metals missed by 0.4 eV per atom on average, and a compound carries its elements' errors in proportion.", "The states at the Fermi level are averaged over about 0.1 eV.", "A label such as Al1 counts that element's sites, in the structure's order.", "The formation energy is relative to fcc Ir, fcc Pd (ferromagnetic in r²SCAN, unlike the real metal; the moments lower that metal by about 10 meV per Pd atom) and fcc Al.", "Our list of phases has no other structure of this formula, so none was compared."], "structure": {"cell": {"a": 17.002, "b": 4.31, "c": 4.963, "beta": 107.09}, "sites": [["Ir", "2a", 0, 0, 0], ["Pd", "4i", 0.3157, 0, 0.4063], ["Al", "4i", 0.0834, 0, 0.6642], ["Al", "4i", 0.152, 0, 0.2481], ["Al", "4i", 0.2549, 0, 0.8436], ["Al", "4i", 0.4655, 0, 0.7234]], "relaxed_in": "r²SCAN", "before_relaxation": {"source": "a calculated one from the Alexandria database", "space_group": "C2/m", "cell": {"a": 17.053, "b": 4.244, "c": 5.167, "beta": 107.28}, "sites": [["Ir", "2a", 0, 0, 0], ["Pd", "4i", 0.3156, 0, 0.3859], ["Al", "4i", 0.0909, 0, 0.7064], ["Al", "4i", 0.1496, 0, 0.2787], ["Al", "4i", 0.2654, 0, 0.8508], ["Al", "4i", 0.4674, 0, 0.7189]]}}, "values": {"formation_energy_eV_per_atom": -0.571, "energy_above_hull_meV_per_atom": 69, "cohesive_energy_eV_per_atom": 4.58, "band_gap_eV": 0.0, "states_at_fermi_level_per_eV_per_atom": 0.23, "unenhanced_sommerfeld_coefficient_mJ_per_K2_per_mol_of_atoms": 0.54, "density_g_per_cm3": 5.93, "volume_Å3_per_atom": 15.8, "magnetic_order": "none", "formation_energy_with_spin_orbit_eV_per_atom": -0.567, "band_gap_with_spin_orbit_eV": 0.0, "states_at_fermi_level_with_spin_orbit_per_eV_per_atom": 0.23, "dimensions_of_bonding": 3, "is_polar": false, "nearest_neighbours_Å": {"Ir–Al": 2.48, "Pd–Al": 2.57}, "neighbours": {"Ir": "8 Al (2 at 2.48, 2 at 2.51 and 4 at 2.53 Å) [cube]", "Pd": "10 Al at 2.57 to 2.84 Å", "Al1": "1 Ir at 2.48 Å, 8 Al at 2.65 to 3.01 Å and 2 Pd at 2.84 Å", "Al2": "1 Ir at 2.51 Å, 8 Al at 2.65 to 3.03 Å and 3 Pd (1 at 2.66 and 2 at 2.71 Å)", "Al3": "4 Pd (2 at 2.60, 1 at 2.66 and 1 at 2.68 Å) and 7 Al at 2.69 to 3.03 Å", "Al4": "2 Ir at 2.53 Å, 1 Pd at 2.57 Å and 8 Al at 2.65 to 3.01 Å"}, "shortest_distances_of_other_pairs_Å": {"Pd–Pd": 3.42}, "lowest_mixture_of_other_formulas": [{"formula": "Ir2Al9", "space_group": "P2_1/c", "share_of_atoms": 0.5, "formation_energy_eV_per_atom": -0.549, "structure_is_from": "the Materials Project"}, {"formula": "Pd2Al3", "space_group": "P-3m1", "share_of_atoms": 0.353, "formation_energy_eV_per_atom": -0.804, "structure_is_from": "the Materials Project"}, {"formula": "Pd8Al21", "space_group": "I4_1/a", "share_of_atoms": 0.146, "formation_energy_eV_per_atom": -0.556, "structure_is_from": "the Materials Project"}], "energy_above_that_mixture_meV_per_atom": 69}, "notes_on_the_results": {"notes": ["No moments survive from a start with parallel spins."]}, "run_times": {"relaxation_and_ground_state": ["The learned potential PET-MAD, first guess at the structure, which DFT may not use (11 atoms): 12 s on 4 vCPUs (Intel Xeon).", "r²SCAN single point, 2 runs (11 atoms): 14 s (64 k-points, spin-polarised) and 18 s (196 k-points, light settings) on 4 vCPUs (Intel Xeon).", "r²SCAN single point, 2 runs (11 atoms): 5 s (196 k-points, spin-polarised, light settings) and 8 s (480 k-points) on 16 vCPUs (AMD EPYC).", "r²SCAN relaxation (11 atoms, 243 k-points, 6 steps): 16 s on 16 vCPUs (Intel Xeon).", "r²SCAN single point with band energies (11 atoms, 243 k-points, bands at 341 k-points): 8 s on 16 vCPUs (AMD EPYC).", "r²SCAN single point with density of states (11 atoms, 120 k-points, 960-point k-mesh for the density of states): 9 s on 16 vCPUs (AMD EPYC).", "r²SCAN+SOC single point with density of states (11 atoms, 120 k-points, 960-point k-mesh for the density of states): 24 s on 16 vCPUs (AMD EPYC).", "Together these used 22 vCPU-minutes."]}}